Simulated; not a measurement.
{"formula": "W3Rh5", "space_group": "Cmmm", "property": "plasma frequency and Fermi velocity", "method": {"name": "r²SCAN", "program": "The DFT code and BoltzTraP2 26.3.1", "known_error": "In our tests on 28 metals, its plasma frequencies missed the measured ones by 13% in the median and were mostly too high, most of all in the magnets Fe and FeSn, at 1.7 and 2.6 times the measured."}, "notes": ["BoltzTraP2 interpolated the bands from 728 irreducible k-points. The sums over the Fermi surface are at 300 K, without spin–orbit coupling. The plasma frequency is Drude's, unscreened. All electrons are taken to have one mean free path λ, which isn't calculated. Correlations that make electrons heavier are left out."], "values": {"plasma_frequency_eV": 4.53, "rms_fermi_velocity_1e5_m_per_s": 3.8, "resistivity_times_mean_free_path_1e-16_ohm_m2": 10.0, "lowest_plasma_frequency_eV": 4.35, "highest_plasma_frequency_eV": 4.82, "resistivity_times_mean_free_path_along_best_axis_1e-16_ohm_m2": 9.23, "resistivity_times_mean_free_path_along_worst_axis_1e-16_ohm_m2": 11.1}, "structure": {"cell": {"a": 7.72, "b": 7.766, "c": 3.839}, "sites": [["W", "2a", 0, 0, 0], ["W", "4h", 0.2541, 0, 0.5], ["Rh", "2b", 0.5, 0, 0], ["Rh", "4e", 0.25, 0.25, 0], ["Rh", "4j", 0, 0.2464, 0.5]], "relaxed_in": "r²SCAN", "starting_structure": "a calculated one from the Alexandria database"}, "ground_state": {"method": "r²SCAN", "program": "dft", "energy_above_hull_meV_per_atom": 86, "magnetic_order": "none"}, "notes_on_the_results": {"notes": ["The plasma frequency is 4.82 eV along a, 4.41 along c and 4.35 along b, with a root mean square of 4.53. On their own k-mesh, these sums have 0.78 states per eV and atom at the Fermi level.", "The resistivity times λ is 9.23 × 10⁻¹⁶ Ω m² along a, 9.98 along c and 11.1 along b, with a harmonic mean of 10.0."]}, "run_times": {"this_property": ["r²SCAN single point with band energies (8 atoms, 350 k-points, bands at 112 k-points): 27 s on 4 vCPUs (Intel Xeon).", "r²SCAN single point with band energies, 4 runs (8 atoms, 350 k-points): from 13 s (bands at 283 k-points) to 27 s (bands at 728 k-points) on 16 vCPUs (Intel Xeon), summing to 72 s.", "BoltzTraP2, band interpolation and Boltzmann transport, 3 runs (8 atoms, 9 bands): from 6 s (112 irreducible k-points) to 10 s (728 irreducible k-points) on 4 vCPUs (AMD EPYC), summing to 25 s.", "Together these used 23 vCPU-minutes."]}}